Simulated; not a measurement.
{"formula": "HgCl", "space_group": "I4/mmm", "property": "relaxed structure and ground state", "method": {"name": "r²SCAN", "program": "VASP 6.6.1", "in_general": "The crystal is relaxed with density functional theory in VASP, a plane-wave PAW code, using r²SCAN, a meta-GGA functional, with spin. DFT starts from a learned potential's guess (PET-MAD or PET-OMat) where that lies near the starting structure, and from the starting structure too where the guess goes far. A few collinear magnetic orders are tried wherever a moment survives, and the relaxation keeps the starting symmetry unless such an order lowers it. All this is at 0 K, for perfectly ordered crystals, without zero-point energy, spin–orbit coupling, a Hubbard U or long-range dispersion forces. VASP gives the energies, forces and stresses, and our own optimiser moves the atoms and the cell, with the stress corrected for the finite cutoff."}, "values": {"volume_Å3_per_atom": 28.28, "density_g_per_cm3": 6.93, "formation_energy_eV_per_atom": -0.706, "cohesive_energy_eV_per_atom": 1.57, "band_gap_eV": 2.96, "least_direct_gap_eV": 3.53, "magnetic_order": "none"}, "structure": {"cell": {"a": 4.533, "c": 11.009}, "sites": [["Hg", "4e", 0, 0, 0.1163], ["Cl", "4e", 0, 0, 0.3376]], "relaxed_in": "r²SCAN", "starting_structure": "a measured one from the Crystallography Open Database", "before_relaxation": {"space_group": "I4/mmm", "cell": {"a": 4.479, "c": 10.905}, "sites": [["Hg", "4e", 0, 0, 0.119], ["Cl", "4e", 0, 0, 0.3356]]}}, "measured": ["Measured at an unlisted temperature: a = 4.479 Å and c = 10.905 Å (Calos et al., Zeitschrift für Kristallographie 187, 305, 1989; COD 9008395). The relaxed volume is 3.4% larger. In the measured cell, the relaxed fractional coordinates put every atom within 0.03 Å of its measured place."], "notes_on_the_results": {"notes": ["Relaxed HgCl: space group I4/mmm, 4 atoms in the primitive cell, 28.28 Å³ per atom, 6.93 g/cm³", "Neighbours: Hg has 1 Cl at 2.44 Å and 1 Hg at 2.56 Å (Cl–Hg–Hg 180°) [4 more Cl at 3.25 Å]. Cl has 1 Hg at 2.44 Å.", "The strongest bonds, judged by their lengths, form separate Hg₂Cl₂ groups, and the shortest contact between those is Hg–Cl at 3.25 Å.", "Formation energy: −0.706 eV per atom, from solid Hg (space group R-3m) and Cl₂ molecules.", "Cohesive energy: 1.57 eV per atom, from free atoms. The elements' own are Hg 0.45, Cl 1.28.", "Magnetism: no moments survive from a start with parallel spins.", "Band gap (r²SCAN): 2.96 eV, indirect, from the zone-boundary point k = (0.5, 0, 0.5) to a point near k = (0.02, 0.02, 0.64). The least direct gap is 3.53 eV, at a point near k = (0, 0, 0.81). Here k is in the reciprocal axes of the conventional cell."]}, "run_times": {"this_calculation": ["VASP, r²SCAN single point (4 atoms, 75 k-points, spin-polarised, light settings): 40 s on 4 vCPUs (AMD EPYC).", "The learned potential PET-OMat, finite-difference Hessian to precondition DFT's relaxation, 2 runs (4 atoms): 9 to 10 s each on 4 vCPUs.", "VASP, r²SCAN relaxation, 2 runs (4 atoms, 3 steps): 74 s (75 k-points) and 1.8 min (200 k-points) on 4 vCPUs (AMD EPYC).", "VASP, r²SCAN single point with band energies (4 atoms, 75 k-points, bands at 122 k-points): 1.7 min on 4 vCPUs (AMD EPYC).", "Together these used 23 vCPU-minutes."]}}